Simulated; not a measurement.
{"series": "Rh in place of Pt at the dislocations of Pt", "what_changes": "the dislocation", "about": "These values are gathered from the members' own records, and the series may have further members that aren't given here. A pair of members is compared in the methods that have both. The methods disagree on it if two put it in opposite orders, each by more than any stated margin, and it's otherwise too close to tell if one is within that margin. Signs are counted likewise. A percentage is null where the mean size is within the margin. Agreement between methods doesn't show that they're right.", "quantities": [{"quantity": "the binding energy at the best place found, in eV (positive for attraction)", "methods_and_checks": ["Plane-wave PAW DFT, on periodic arrays of dislocations 1 to 4 nm apart. PBEsol relaxed the structures, or RPBE those of Fe, Co and Ni, and the other methods are single points. This kind of calculation narrowly missed its check against measurements. r²SCAN gave 9 of 13 bindings within a factor of 1.5 (median error 18%), while H in Al, N in Fe, O in Ta and Ag in Al were 36 to 70% too weak. Differences between like cases had 13 of 16 signs right, but a median error of 53%, where 50% was allowed. That covers only the hosts Al, Fe, Ni, Cu, Ag, Ta and W."], "members": [{"member": "1/2⟨110⟩ edge dislocation", "note": "Its record lists doubts.", "PBEsol": 0.02, "r²SCAN": 0.01, "RPBE": 0.01}, {"member": "1/2⟨110⟩ 60° dislocation", "note": "Its record lists doubts.", "PBEsol": 0.02, "r²SCAN": 0.01, "RPBE": 0.01}], "agreement": {"margin": 0.03, "all methods": {"on_each_member's_sign": {"agree": 0, "disagree": 0, "too_close_to_tell": 2}, "on_each_pair's_order": {"agree": 0, "disagree": 0, "too_close_to_tell": 1}}, "r²SCAN against PBEsol": {"on_each_member's_sign": {"agree": 0, "disagree": 0, "too_close_to_tell": 2}, "on_each_pair's_order": {"agree": 0, "disagree": 0, "too_close_to_tell": 1}, "mean_difference": -0.01, "mean_absolute_difference_as_percent_of_the_mean_size": null, "mean_absolute_difference_in_changes_between_members_as_percent_of_their_mean_size": null}, "RPBE against PBEsol": {"on_each_member's_sign": {"agree": 0, "disagree": 0, "too_close_to_tell": 2}, "on_each_pair's_order": {"agree": 0, "disagree": 0, "too_close_to_tell": 1}, "mean_difference": -0.01, "mean_absolute_difference_as_percent_of_the_mean_size": null, "mean_absolute_difference_in_changes_between_members_as_percent_of_their_mean_size": null}}}]}